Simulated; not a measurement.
{"formula": "Y2(SeO3)3", "space_group": "P-1", "property": "refractive index and optical absorption", "method": {"name": "r²SCAN by independent particles, moved to HSE06's gap, without excitons, local fields, phonons or spin–orbit coupling", "program": "dft", "known_error": "In our tests on 54 crystals with direct gaps over 1.2 eV, it missed the refractive index measured below the gap by 3% on average, while Abbe numbers were about a quarter too high, and absorption near the edge was often only half the measured."}, "notes": ["Local fields, which are strong in a molecule or a molecular ion, would lower the index most along its bonds, and can halve the birefringence.", "Coordinates of k are in the reciprocal axes of the conventional cell.", "The remaining notes are on the crystal's structure and ground state.", "The gap in r²SCAN is typically 20 to 30% too narrow, by our tests."], "caution": "The crystal's structure or ground state is in some doubt; see the notes after the results.", "structure": {"cell": {"a": 7.026, "b": 8.078, "c": 8.993, "alpha": 71.35, "beta": 70, "gamma": 66.05}, "sites": [["Y", "2i", 0.1656, 0.2721, 0.4102], ["Y", "2i", 0.2408, 0.7372, 0.798], ["Se", "2i", 0.0739, 0.2245, 0.8014], ["Se", "2i", 0.3529, 0.2501, 0.0345], ["Se", "2i", 0.3876, 0.7605, 0.4129], ["O", "2i", 0.0167, 0.5945, 0.3495], ["O", "2i", 0.0941, 0.2874, 0.15], ["O", "2i", 0.1395, 0.0585, 0.6946], ["O", "2i", 0.1474, 0.7931, 0.0534], ["O", "2i", 0.1575, 0.7496, 0.5605], ["O", "2i", 0.33, 0.4354, 0.8826], ["O", "2i", 0.3433, 0.9867, 0.3459], ["O", "2i", 0.4335, 0.3058, 0.1662], ["O", "2i", 0.4664, 0.2926, 0.448]], "relaxed_in": "r²SCAN", "starting_structure": "a guess, made by putting other elements into another crystal's structure, and relaxing or resizing it with learned potentials"}, "values": {"refractive_index_at_long_wavelengths": 1.83, "electronic_permittivity": 3.36, "refractive_index_at_589_nm": 1.86, "refractive_index_at_589_nm_by_polarisation": {"at 23° from b": 1.8, "at 15° from a": 1.85, "at 43° from c": 1.94}, "birefringence_at_long_wavelengths": 0.128, "birefringence_at_589_nm": 0.137, "abbe_number": 40, "onset_of_direct_absorption_at_1_per_μm_eV": 5.68, "onset_above_band_gap_eV": 0.15, "onset_of_direct_absorption_at_10_per_μm_eV": 5.93, "direct_absorption_at_589_nm_per_μm": 0, "efficiency_of_an_ideal_solar_cell_0.5_μm_thick_by_direct_absorption_percent": 0.0}, "ground_state": {"method": "r²SCAN", "program": "dft", "energy_above_hull_meV_per_atom": 0, "magnetic_order": "none"}, "notes_on_the_results": {"notes": ["Every transition is moved up by 1.00 eV, which makes the least direct gap 5.55 eV, as in HSE06. That is also its band gap, to within 0.02 eV.", "The transition across r²SCAN's least direct gap, at the zone-boundary point k = (0, 0, 0.5), is forbidden or nearly so: its Kane energy 2|p|²/m is under 0.01 eV. The first transition at that point whose mean Kane energy is 1 eV or more lies 0.64 eV higher.", "Some polarisation reaches 1 per μm at 5.65 eV, and at 5.86 eV all of them do, a spread of 0.21 eV. The first polarisation lies at 17° from a and the last at 14° from b, 84° apart.", "Up to 13 eV, the mean ε₂, smoothed, has peaks of 3.9 at 8.7 eV and 3.7 at 11.5 eV.", "The onsets share the error of HSE06's gap. In our tests on crystals other than halides to which it gave 4 to 6 eV, HSE06 missed 14 measured band gaps by 0.4 eV on average, nearly always too narrow, and 28 edges of absorption by as much, either way.", "The remaining notes are on the crystal's structure and ground state.", "Learned potentials relaxed some other structures of this formula and put them higher, and DFT didn't calculate them, so one may still be lower."]}, "run_times": {"this_property": ["HSE06 single point with band energies (28 atoms, 12 k-points, bands at 8 k-points): 47 s on 16 vCPUs (AMD EPYC).", "r²SCAN single point with independent-particle optics, 2 runs (28 atoms, 48 k-points): 23 s (1 k-point for the optics, 75 empty bands) and 9.8 min (109 empty bands) on 16 vCPUs (AMD EPYC).", "Together these used 2.9 vCPU-hours."]}}